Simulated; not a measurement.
{"formula": "MgNiIr2", "space_group": "C2/m", "property": "Bader charges", "method": {"name": "r²SCAN, with Bader's analysis of the density", "program": "our DFT code", "known_error": "In our tests on over 100 crystals, our DFT code's and VASP's mean charges of an element differed by 0.01 e in the median, and by about 0.3 e at most, in perchlorates, where our DFT code's match a calculation with all the electrons."}, "notes": ["A Bader charge is not an oxidation state: in a salt it's usually smaller, and in an alloy it also counts how the atoms share the space.", "Our own script averages the atoms' charges, and gives any maximum of the density on a bond between two like atoms of a non-metal or metalloid to those atoms.", "Electrons between the atoms, as in an electride, count as an atom's unless the density has a maximum there.", "The values leave out spin–orbit coupling.", "The remaining notes are on the crystal's structure and ground state.", "r²SCAN can give a metal moments that are too large, or that the real one lacks, and can choose the wrong order."], "caution": "The crystal's structure or ground state is in some doubt; see the notes after the results.", "structure": {"cell": {"a": 8.751, "b": 2.731, "c": 4.709, "beta": 100.98}, "sites": [["Mg", "2a", 0, 0, 0], ["Ni", "2d", 0, 0.5, 0.5], ["Ir", "4i", 0.2424, 0, 0.7354]], "relaxed_in": "r²SCAN", "starting_structure": "a calculated one from the Alexandria database"}, "values": {"mean_charges_e": {"Mg": 1.6, "Ni": -0.03, "Ir": -0.79}, "mean_basin_volumes_Å3": {"Mg": 5.0, "Ni": 12.6, "Ir": 18.8}}, "ground_state": {"method": "r²SCAN", "program": "our DFT code", "energy_above_hull_meV_per_atom": 108, "magnetic_order": "ferromagnetic", "kind_of_order_is_decided_in_this_method": false}, "notes_on_the_results": {"notes": ["The remaining notes are on the crystal's structure and ground state.", "The magnetic order is undecided, since the lowest states are too close to rank with confidence."]}, "run_times": {"this_property": ["Our DFT code, r²SCAN single point with Bader charges (4 atoms, 4,320 k-points, spin-polarised): 52 s on 16 vCPUs (AMD EPYC)."]}}